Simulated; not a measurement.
{"formula": "Ga2VO4", "space_group": "Imma", "property": "surface energy and work function", "of": {"face": "(0 1 1)", "terminations": ["Ga, with Ga at 0.57 Å and O at 1.14 Å beneath it as cut", "Ga, with O at 0.58 Å beneath it as cut"]}, "method": {"name": "r²SCAN on a slab", "program": "dft", "known_error": "In our r²SCAN tests on four faces of Fe and Ni, work functions were 0.25 to 1.0 eV too low, and Fe's mean surface energy matched measurement; other magnets' are untested."}, "notes": ["The slab was started in the crystal's magnetic order, and no other was tried at the face.", "The surface stress is rough: in our test on one face of a metal, it went from 0.8 to 1.9 N/m with the mesh and the thickness.", "The moments are sizes, for each element's outermost atoms, however deep those lie. Each is within a sphere whose radius is about 0.4 of its atom's shortest bond, so a change in that bond at the face changes the value by that alone.", "The cut breaks 16.8 Ga–O (1.86 to 2.03 Å) bonds per nm², for the two new faces together.", "The slab's two sides differ, so its energy and stress are their means, and any pair of numbers is in the order of the terminations.", "The slab's atoms weren't shaken in DFT, so any distortion that orders the orbitals at the face may have been missed. In our tests with a U on six faces whose ions have a choice of orbitals, shaking lowered two surface energies, by 12 and 23%.", "The slab is bare and stoichiometric. A learned potential (PET-OMat) chose its cut and starting positions, from which r²SCAN relaxed it, with its middle held. A reconstruction may have been missed, and no other thickness was tried.", "The remaining notes are on the crystal's structure and ground state.", "Without a U, r²SCAN can turn an insulating oxide or halide with moments into a metal.", "r²SCAN can give a metal moments that are too large, or that the real one lacks, and can choose the wrong order."], "caution": "Some of these results are doubtful; see the notes after them.", "values": {"mean_surface_energy_J_per_m2": 0.88, "work_function_eV": [5.11, 3.63], "mean_tensile_surface_stress_averaged_over_directions_N_per_m": -0.6, "outer_atoms_move_out_from_slab_middle_A": [{"Ga": 0.25}, {"Ga": -0.52}], "moment_within_spheres_of_topmost_atoms_μB": [{"V": 1.34}, {"V": 1.56}], "their_moment_within_spheres_in_the_crystal_μB": [{"V": 2.08}, {"V": 2.08}]}, "structure": {"cell": {"a": 5.734, "b": 6.034, "c": 8.425}, "sites": [["Ga", "4a", 0, 0, 0], ["Ga", "4e", 0, 0.25, 0.6347], ["V", "4c", 0.25, 0.25, 0.25], ["O", "8h", 0, -0.0012, 0.2341], ["O", "8i", 0.2356, 0.25, 1.0005]], "relaxed_in": "r²SCAN", "starting_structure": "a calculated one from the Alexandria database", "slab": {"atoms": 84, "thickness_A": 14.7, "surface_cell": {"a": 5.73, "b": 10.36, "gamma": 90.0}}}, "ground_state": {"method": "r²SCAN", "program": "dft", "energy_above_hull_meV_per_atom": 73, "magnetic_order": "antiferromagnetic"}, "notes_on_the_results": {"notes": ["In r²SCAN+U (U = 1 eV on V) the crystal is a metal. Here it's relaxed and cut without the U, which our slabs keep only for closed shells, or for magnets with a clear gap. The slab's d or f electrons may still have settled in other orbitals than the crystal's, which isn't checked directly.", "Another cut of this face gives 0.82 J/m²."]}, "run_times": {"this_property": ["The learned potential PET-OMat, first guess at the structure, which DFT may not use (28 atoms): 8 s on 4 vCPUs (Intel Xeon).", "The learned potential PET-OMat, screening and relaxations of candidate slabs, 4 runs: from 99 s (at most 96 atoms, 1 face) to 3.9 min (at most 155 atoms, 5 faces) on 16 vCPUs (AMD EPYC), summing to 10 min.", "r²SCAN relaxation in a fixed cell, 6 runs (spin-polarised, cell with vacuum): from 89 s (56 atoms, 42 k-points, 5 steps) to 9.7 min (84 atoms, 24 k-points, 7 steps) on 16 vCPUs (AMD EPYC), summing to 33 min.", "r²SCAN single point, 9 runs (spin-polarised): from 46 s (28 atoms, 720 k-points) to 8.7 min (84 atoms, 54 k-points, cell with vacuum) on 16 vCPUs (AMD EPYC), summing to 43 min.", "Together these used 23 vCPU-hours.", "These runs were for 6 cuts of its faces together."]}}